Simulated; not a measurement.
{"formula": "Ru2Re(NH3)10Cl10", "space_group": "C2/m", "property": "orbital make-up of the electronic states", "method": {"name": "r²SCAN+rVV10, with Löwdin's projections of the states", "program": "our DFT code", "known_error": "In our tests on 61 crystals, our DFT code and VASP agreed within 0.05 eV on a centre and 1 point on a share nine times in ten, but another choice of orbitals often changes a share by 10 to 60% of itself, and typically moves a centre by 0.1 eV, or by 0.3 for an early metal's d and 0.7 for a metal's p."}, "notes": ["Our DFT code projects the states on free atoms' orbitals, made orthogonal by Löwdin's method, and our own script averages over energy, so counts and shares are approximate.", "A shell's centre is the mean energy of the middle 80% of its filled states, over all its element's atoms, and its marks are the means around their 10% and 90% points. Its count includes its share of the bonds, so a formally empty shell has one too.", "What a shell has below the lowest energy that is counted, as in the 2s bands of N, O and F, is left out, so its count can be short.", "Energies are from the valence-band top, and states are counted down to −12 eV. A shell may have gaps between its marks, so its centre is a mean and needn't be a level. Weight in a distant band can pull a mark far out, and the centre too.", "The shares of the highest filled and the lowest empty state are means over any states that are degenerate with them. Those within 0.3 eV can differ, since a flatter band nearby can outweigh that state.", "The rest of the states lies in shells that aren't named, such as most elements' outer s, or in no orbital, as between the atoms. Most metals' empty p shells aren't projected on, so their neighbours' counts and shares take in part of that weight.", "These states are calculated without spin–orbit coupling, which would split Re 5d.", "The remaining notes are on the crystal's structure and ground state.", "Without a U, the gap in r²SCAN+rVV10 of a compound with moments on an open d shell can be several times too narrow.", "The magnetic orders were compared without spin–orbit coupling, which is strong on Re, and can change which is lowest.", "r²SCAN+rVV10 can choose the wrong magnetic order, or give one to a crystal that really has none."], "structure": {"cell": {"a": 11.054, "b": 7.986, "c": 13.282, "beta": 99.98}, "sites": [["Ru", "4i", 0.3272, 0, 0.6976], ["Re", "2a", 0, 0, 0], ["N", "4i", 0.5029, 0, 0.7879], ["N", "8j", 0.1127, 0.3101, 0.3942], ["N", "8j", 0.2347, 0.3141, 0.2098], ["H", "4i", 0.4329, 0, 0.2599], ["H", "8j", 0.0199, 0.3984, 0.8349], ["H", "8j", 0.0205, 0.2867, 0.3805], ["H", "8j", 0.1334, 0.344, 0.4696], ["H", "8j", 0.1559, 0.1983, 0.3882], ["H", "8j", 0.1825, 0.3003, 0.1389], ["H", "8j", 0.1794, 0.1544, 0.8022], ["H", "8j", 0.2589, 0.3008, 0.7559], ["Cl", "4g", 0, 0.2944, 0], ["Cl", "4i", 0.0114, 0, 0.1807], ["Cl", "4i", 0.1337, 0, 0.5946], ["Cl", "4i", 0.2159, 0, 0.0225], ["Cl", "4i", 0.319, 0, 0.3763]], "relaxed_in": "r²SCAN+rVV10", "starting_structure": "a calculated one from the Materials Project"}, "values": {"filled_shells": {"Ru 4d": {"electrons_per_atom": 6.5, "centre_eV": -1.92, "lower_mark_eV": -5.9, "upper_mark_eV": -0.1}, "Re 5d": {"electrons_per_atom": 4.9, "centre_eV": -3.68, "lower_mark_eV": -5.5, "upper_mark_eV": -0.8}, "N 2p": {"electrons_per_atom": 4.2, "centre_eV": -6.81, "lower_mark_eV": -8.6, "upper_mark_eV": -3.6}, "H 1s": {"electrons_per_atom": 0.5, "centre_eV": -7.88, "lower_mark_eV": -8.6, "upper_mark_eV": -5.5}, "Cl 3p": {"electrons_per_atom": 5.5, "centre_eV": -3.05, "lower_mark_eV": -5.1, "upper_mark_eV": -1.9}}, "shares_within_0.3_eV_of_the_valence_band_top_percent": {"Ru 4d": 85, "Cl 3p": 9, "H 1s": 4, "N 2p": 2, "the rest": 1}, "shares_within_0.3_eV_of_the_conduction_band_bottom_percent": {"Ru 4d": 85, "Cl 3p": 10, "H 1s": 3, "N 2p": 1, "the rest": 1}, "shares_of_the_highest_filled_state_percent": {"Ru 4d": 77, "Cl 3p": 18, "H 1s": 3, "N 2p": 1, "the rest": 1}, "shares_of_the_lowest_empty_state_percent": {"Ru 4d": 85, "Cl 3p": 9, "H 1s": 3, "N 2p": 1, "the rest": 1}}, "ground_state": {"method": "r²SCAN+rVV10", "program": "our DFT code", "energy_above_hull_meV_per_atom": 36, "magnetic_order": "antiferromagnetic"}, "run_times": {"this_property": ["Our DFT code, r²SCAN+rVV10 single point with density of states (106 atoms, 48 k-points, 384-point k-mesh for the density of states, spin-polarised): 18 min on 16 vCPUs (AMD EPYC)."]}}